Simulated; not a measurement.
{"series": "Responses to fields and strains: Al0.67Sc0.33N with n anion vacancies and n cation vacancies, in a cell of 48 formula units, stress-free", "what_changes": "the number n", "about": "These values are gathered from the members' own records, and the series may have further members that aren't given here. A pair of members is compared in the methods that have both. The methods disagree on it if two put it in opposite orders, each by more than any stated margin, and it's otherwise too close to tell if one is within that margin. Signs are counted likewise. A percentage is null where the mean size is within the margin. Agreement between methods doesn't show that they're right.", "quantities": [{"quantity": "the wurtzite phase's static permittivity along c", "methods_and_checks": ["DFT, for one domain at 0 K, from structures that the learned potential PET-MAD proposed. Each functional has its own relaxations. Against measurements, the static permittivity of stress-free cells in r²SCAN+rVV10 had errors of −35 to +15% (9 values) in AlN and its alloys."], "members": [{"member": "n = 0 (Al32Sc16N48)", "r²SCAN+rVV10": 12.93, "r²SCAN": 12.89, "PBEsol": 13.91, "LDA": 13.76, "HSE06": 12.78}, {"member": "n = 1 (Al31Sc16N47)", "r²SCAN+rVV10": 14.02, "r²SCAN": 13.95, "PBEsol": 15.25, "LDA": 15.15, "HSE06": 13.77}, {"member": "n = 2 (Al30Sc16N46)", "note": "No value in r²SCAN+rVV10. It had 2 of its 24 columns turn over."}], "agreement": {"margin": 0.05, "all methods": {"on_each_member's_sign": {"agree": 2, "disagree": 0}, "on_each_pair's_order": {"agree": 1, "disagree": 0}}, "r²SCAN against r²SCAN+rVV10": {"on_each_member's_sign": {"agree": 2, "disagree": 0}, "on_each_pair's_order": {"agree": 1, "disagree": 0}, "mean_difference": -0.055, "mean_absolute_difference_as_percent_of_the_mean_size": 0.4, "mean_absolute_difference_in_changes_between_members_as_percent_of_their_mean_size": 2.8}, "PBEsol against r²SCAN+rVV10": {"on_each_member's_sign": {"agree": 2, "disagree": 0}, "on_each_pair's_order": {"agree": 1, "disagree": 0}, "mean_difference": 1.11, "mean_absolute_difference_as_percent_of_the_mean_size": 8.2, "mean_absolute_difference_in_changes_between_members_as_percent_of_their_mean_size": 22.9}, "LDA against r²SCAN+rVV10": {"on_each_member's_sign": {"agree": 2, "disagree": 0}, "on_each_pair's_order": {"agree": 1, "disagree": 0}, "mean_difference": 0.98, "mean_absolute_difference_as_percent_of_the_mean_size": 7.3, "mean_absolute_difference_in_changes_between_members_as_percent_of_their_mean_size": 27.5}, "HSE06 against r²SCAN+rVV10": {"on_each_member's_sign": {"agree": 2, "disagree": 0}, "on_each_pair's_order": {"agree": 1, "disagree": 0}, "mean_difference": -0.2, "mean_absolute_difference_as_percent_of_the_mean_size": 1.5, "mean_absolute_difference_in_changes_between_members_as_percent_of_their_mean_size": 9.2}}}, {"quantity": "the wurtzite phase's e33, in C/m²", "methods_and_checks": ["DFT, for one domain at 0 K, from structures that the learned potential PET-MAD proposed. Each functional has its own relaxations. Against measurements, the constants e of stress-free cells in r²SCAN+rVV10 had errors of −13 to +24% (14 values) in AlN and its alloys."], "members": [{"member": "n = 0 (Al32Sc16N48)", "r²SCAN+rVV10": 2.52, "r²SCAN": 2.41, "PBEsol": 2.69, "LDA": 2.85, "HSE06": 2.53}, {"member": "n = 1 (Al31Sc16N47)", "r²SCAN+rVV10": 2.62, "r²SCAN": 2.51, "PBEsol": 2.86, "LDA": 3.06, "HSE06": 2.63}, {"member": "n = 2 (Al30Sc16N46)", "note": "No value in r²SCAN+rVV10. It had 2 of its 24 columns turn over."}], "agreement": {"margin": 0.015, "all methods": {"on_each_member's_sign": {"agree": 2, "disagree": 0}, "on_each_pair's_order": {"agree": 1, "disagree": 0}}, "r²SCAN against r²SCAN+rVV10": {"on_each_member's_sign": {"agree": 2, "disagree": 0}, "on_each_pair's_order": {"agree": 1, "disagree": 0}, "mean_difference": -0.11, "mean_absolute_difference_as_percent_of_the_mean_size": 4.3, "mean_absolute_difference_in_changes_between_members_as_percent_of_their_mean_size": 0.0}, "PBEsol against r²SCAN+rVV10": {"on_each_member's_sign": {"agree": 2, "disagree": 0}, "on_each_pair's_order": {"agree": 1, "disagree": 0}, "mean_difference": 0.205, "mean_absolute_difference_as_percent_of_the_mean_size": 8.0, "mean_absolute_difference_in_changes_between_members_as_percent_of_their_mean_size": 70.0}, "LDA against r²SCAN+rVV10": {"on_each_member's_sign": {"agree": 2, "disagree": 0}, "on_each_pair's_order": {"agree": 1, "disagree": 0}, "mean_difference": 0.385, "mean_absolute_difference_as_percent_of_the_mean_size": 15.0, "mean_absolute_difference_in_changes_between_members_as_percent_of_their_mean_size": 110.0}, "HSE06 against r²SCAN+rVV10": {"on_each_member's_sign": {"agree": 2, "disagree": 0}, "on_each_pair's_order": {"agree": 1, "disagree": 0}, "mean_difference": 0.01, "mean_absolute_difference_as_percent_of_the_mean_size": 0.4, "mean_absolute_difference_in_changes_between_members_as_percent_of_their_mean_size": 0.0}}}, {"quantity": "the wurtzite phase's d33 with its plane clamped, in pm/V", "methods_and_checks": ["DFT, for one domain at 0 K, from structures that the learned potential PET-MAD proposed. Each functional has its own relaxations. Against measurements, the constants d of stress-free cells in r²SCAN+rVV10 had errors of −22 to +28% (9 values) in AlN and its alloys."], "members": [{"member": "n = 0 (Al32Sc16N48)", "r²SCAN+rVV10": 12.06, "r²SCAN": 11.32, "PBEsol": 14.52, "LDA": 15.29, "HSE06": 12.17}, {"member": "n = 1 (Al31Sc16N47)", "r²SCAN+rVV10": 14.46, "r²SCAN": 13.49, "PBEsol": 18.36, "LDA": 19.69, "HSE06": 14.61}, {"member": "n = 2 (Al30Sc16N46)", "note": "No value in r²SCAN+rVV10. It had 2 of its 24 columns turn over."}], "agreement": {"margin": 0.05, "all methods": {"on_each_member's_sign": {"agree": 2, "disagree": 0}, "on_each_pair's_order": {"agree": 1, "disagree": 0}}, "r²SCAN against r²SCAN+rVV10": {"on_each_member's_sign": {"agree": 2, "disagree": 0}, "on_each_pair's_order": {"agree": 1, "disagree": 0}, "mean_difference": -0.855, "mean_absolute_difference_as_percent_of_the_mean_size": 6.4, "mean_absolute_difference_in_changes_between_members_as_percent_of_their_mean_size": 9.6}, "PBEsol against r²SCAN+rVV10": {"on_each_member's_sign": {"agree": 2, "disagree": 0}, "on_each_pair's_order": {"agree": 1, "disagree": 0}, "mean_difference": 3.18, "mean_absolute_difference_as_percent_of_the_mean_size": 24.0, "mean_absolute_difference_in_changes_between_members_as_percent_of_their_mean_size": 60.0}, "LDA against r²SCAN+rVV10": {"on_each_member's_sign": {"agree": 2, "disagree": 0}, "on_each_pair's_order": {"agree": 1, "disagree": 0}, "mean_difference": 4.23, "mean_absolute_difference_as_percent_of_the_mean_size": 31.9, "mean_absolute_difference_in_changes_between_members_as_percent_of_their_mean_size": 83.3}, "HSE06 against r²SCAN+rVV10": {"on_each_member's_sign": {"agree": 2, "disagree": 0}, "on_each_pair's_order": {"agree": 1, "disagree": 0}, "mean_difference": 0.13, "mean_absolute_difference_as_percent_of_the_mean_size": 1.0, "mean_absolute_difference_in_changes_between_members_as_percent_of_their_mean_size": 1.7}}}, {"quantity": "the wurtzite phase's thickness coupling kt², in %", "methods_and_checks": ["DFT, for one domain at 0 K, from structures that the learned potential PET-MAD proposed. Each functional has its own relaxations. Against measurements, the coupling of stress-free cells in r²SCAN+rVV10 had errors of −4 to +94% (7 values) in AlN and its alloys."], "members": [{"member": "n = 0 (Al32Sc16N48)", "r²SCAN+rVV10": 21.0, "r²SCAN": 19.3, "PBEsol": 24.0, "LDA": 26.4, "HSE06": 21.4}, {"member": "n = 1 (Al31Sc16N47)", "r²SCAN+rVV10": 23.4, "r²SCAN": 21.5, "PBEsol": 28.0, "LDA": 31.0, "HSE06": 24.0}, {"member": "n = 2 (Al30Sc16N46)", "note": "No value in r²SCAN+rVV10. It had 2 of its 24 columns turn over."}], "agreement": {"margin": 0.15, "all methods": {"on_each_member's_sign": {"agree": 2, "disagree": 0}, "on_each_pair's_order": {"agree": 1, "disagree": 0}}, "r²SCAN against r²SCAN+rVV10": {"on_each_member's_sign": {"agree": 2, "disagree": 0}, "on_each_pair's_order": {"agree": 1, "disagree": 0}, "mean_difference": -1.8, "mean_absolute_difference_as_percent_of_the_mean_size": 8.1, "mean_absolute_difference_in_changes_between_members_as_percent_of_their_mean_size": 8.3}, "PBEsol against r²SCAN+rVV10": {"on_each_member's_sign": {"agree": 2, "disagree": 0}, "on_each_pair's_order": {"agree": 1, "disagree": 0}, "mean_difference": 3.8, "mean_absolute_difference_as_percent_of_the_mean_size": 17.1, "mean_absolute_difference_in_changes_between_members_as_percent_of_their_mean_size": 66.7}, "LDA against r²SCAN+rVV10": {"on_each_member's_sign": {"agree": 2, "disagree": 0}, "on_each_pair's_order": {"agree": 1, "disagree": 0}, "mean_difference": 6.5, "mean_absolute_difference_as_percent_of_the_mean_size": 29.3, "mean_absolute_difference_in_changes_between_members_as_percent_of_their_mean_size": 91.7}, "HSE06 against r²SCAN+rVV10": {"on_each_member's_sign": {"agree": 2, "disagree": 0}, "on_each_pair's_order": {"agree": 1, "disagree": 0}, "mean_difference": 0.5, "mean_absolute_difference_as_percent_of_the_mean_size": 2.3, "mean_absolute_difference_in_changes_between_members_as_percent_of_their_mean_size": 8.3}}}, {"quantity": "the wurtzite phase's C33, in GPa", "methods_and_checks": ["DFT, for one domain at 0 K, from structures that the learned potential PET-MAD proposed. Each functional has its own relaxations. Against measurements, the stiffness of stress-free cells in r²SCAN+rVV10 had errors of −16 to +14% (19 values) in AlN and its alloys."], "members": [{"member": "n = 0 (Al32Sc16N48)", "r²SCAN+rVV10": 209.0, "r²SCAN": 213.0, "PBEsol": 185.0, "LDA": 187.0, "HSE06": 208.0}, {"member": "n = 1 (Al31Sc16N47)", "r²SCAN+rVV10": 181.0, "r²SCAN": 186.0, "PBEsol": 156.0, "LDA": 155.0, "HSE06": 180.0}, {"member": "n = 2 (Al30Sc16N46)", "note": "No value in r²SCAN+rVV10. It had 2 of its 24 columns turn over."}], "agreement": {"margin": 1.5, "all methods": {"on_each_member's_sign": {"agree": 2, "disagree": 0}, "on_each_pair's_order": {"agree": 1, "disagree": 0}}, "r²SCAN against r²SCAN+rVV10": {"on_each_member's_sign": {"agree": 2, "disagree": 0}, "on_each_pair's_order": {"agree": 1, "disagree": 0}, "mean_difference": 4.5, "mean_absolute_difference_as_percent_of_the_mean_size": 2.3, "mean_absolute_difference_in_changes_between_members_as_percent_of_their_mean_size": 3.6}, "PBEsol against r²SCAN+rVV10": {"on_each_member's_sign": {"agree": 2, "disagree": 0}, "on_each_pair's_order": {"agree": 1, "disagree": 0}, "mean_difference": -24.5, "mean_absolute_difference_as_percent_of_the_mean_size": 12.6, "mean_absolute_difference_in_changes_between_members_as_percent_of_their_mean_size": 3.6}, "LDA against r²SCAN+rVV10": {"on_each_member's_sign": {"agree": 2, "disagree": 0}, "on_each_pair's_order": {"agree": 1, "disagree": 0}, "mean_difference": -24.0, "mean_absolute_difference_as_percent_of_the_mean_size": 12.3, "mean_absolute_difference_in_changes_between_members_as_percent_of_their_mean_size": 14.3}, "HSE06 against r²SCAN+rVV10": {"on_each_member's_sign": {"agree": 2, "disagree": 0}, "on_each_pair's_order": {"agree": 1, "disagree": 0}, "mean_difference": -1.0, "mean_absolute_difference_as_percent_of_the_mean_size": 0.5, "mean_absolute_difference_in_changes_between_members_as_percent_of_their_mean_size": 0.0}}}]}